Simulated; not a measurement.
{"property": "capture of carriers at a defect's level", "host": "wurtzite AlN", "formula": "AlN", "space_group": "P6_3mc", "defect": "O on a site of N next to O on a site of N", "symbol": "O_N–O_N", "level": "(0/-1)", "series": ["Capture at the levels of O_N–O_N in wurtzite AlN", "Capture at the (0/-1) level of O_N in wurtzite AlN, alone and with a neighbouring defect"], "method": "Every value is calculated by DFT, and not measured, in our plane-wave PAW DFT code. Each is under its method's name: the screened hybrid HSE06; DD-r²SCAN, which is r²SCAN with a share of 1/ε∞ = 0.236 of unscreened exact exchange; the middle-range hybrid HISS; or plain r²SCAN, whose gap is too narrow. The cell has 160 sites, on r²SCAN's lattice, with one mean-value k-point and smooth cutoffs centred on 510 eV (HSE06 and HISS) and 540 eV (DD-r²SCAN and r²SCAN). Each charge's start came from a search of many sites, shapes and spins in r²SCAN and HSE06, on an earlier build. HSE06 relaxed those starts. To find two states that a downhill path joins, one charge's structure is then given the other charge and relaxed. Each method relaxed both states at those spins, and followed each along the line through the minima, with closed shells kept unpolarised. Lower electronic states were searched for at both minima's structures, and not at the other points. The points take a looser SCF tolerance than the default, which moved a test's energy by under 0.2 meV. Where the carrier leaves its orbital on the defect, the difference of the two curves is extended as a straight line. Levels have Kumagai and Oba's correction (Phys. Rev. B 89, 195205), and count from that method's own band edges. The ions beyond the cell are added, as a second vibration that a point charge displaces, to the relaxation energies, Huang–Rhys factors, light, barriers and cross-sections. Cross-sections follow Alkauskas, Yan and Van de Walle (Phys. Rev. B 90, 075202), on each method's anharmonic curves. All take HSE06's electron–phonon coupling with the bands within 26 meV of the edge, uncorrected for the cell's charge, and a point charge's Sommerfeld factor at HSE06's harmonic mean mass. That analysis is by our own code. There is no spin–orbit coupling, dispersion term, vibrational entropy or narrowing of the gap by vibrations.", "lab_check": {"result": "This kind missed most of the marks that were set before it was compared with measurements. Only its levels passed. The figures are HSE06's, mostly for Si, Ge and GaN, and no gate oxide or silicon nitride was checked.", "levels": "Passed in HSE06 and DD-r²SCAN, and missed in the other two. 55 of 57 were found, and missed by 0.13 eV on average (10% of the gap), and by up to 0.67. DD-r²SCAN's missed by 0.13, HISS's by 0.18 and r²SCAN's by 0.28. Differences within a host missed by 0.14 eV, which is 90% of their mean size, though those over 0.2 eV had the right sign in 93% of pairs. The only three in oxides (Ga₂O₃ and ZnO) were all about 0.4 eV too shallow (34 to 71% of their depth). HSE06's gaps of GaN and AlN are 8% too narrow, and the other hybrids' 5 to 16% too wide. Oxides' gaps may be further off.", "relaxation_energies": "Missed. 20 were too large by 0.17 eV on average (53% of the measured mean), as an offset and not a factor, and the other hybrids' were larger still. In GaN about 0.07 eV of that comes from how the measured ones are defined. Changes within a host were good to 28%, and those over 0.1 eV had the right sign in 96% of pairs. Ten phonon energies were 37% too low, largely as they leave out the ions beyond the cell.", "light": "Missed. All 16 energies were too low, by 0.45 eV on average (17%; DD-r²SCAN's missed by 12% and HISS's by 11%) and by up to 1.3 in ZnO, though changes over 0.2 eV within a host all had the right sign. Ten widths in GaN were within 11% on average, but their order was unreliable.", "cross_sections": "Missed badly. 30 of 44 got a value. The 16 that release under three times their relaxation energy were off by a median factor of 10, and by up to 10⁵. The other 14 were off by a median factor of about 6,000, and by up to 10¹⁰ or more, nearly all too low, as were all 7 at attractive centres.", "barriers": "Missed. The cross-sections' own had a value for only 11, which missed by 0.02 eV on average, or as much as their size. Of the 16 classical barriers on the curves, 8 were under 0.1 eV, and the rest were 0.12 to 2.3 eV. So a high barrier or a small cross-section here doesn't show that the real capture is slow."}, "known_error": "A random sample, of 69 levels of 25 defects, was repeated in HSE06 in a cell about twice as large, at one k-point. In gaps over 2 eV the levels moved by 0.3% of the gap on average, the relaxation energies by 1.5% of their mean and the barriers by 5% of theirs. In narrower gaps those were 1.3%, 7% and 27%, the last mostly in a few cases. Cross-sections typically moved under twofold, but at worst by over 10⁵ (in Ge). By the later, fuller set of those repeats, about one in nine distances between the minima, and one in seven Huang–Rhys factors, moved by 10% or more. Searching 26 crossings in all coordinates changed their barriers by about 20% of their mean, and lowered 5 by over 0.1 eV. In a small cell, VASP's HSE06 repeated 172 sums of the two relaxation energies to 0.3% of their mean in the wider gaps, and to 0.5% in the narrower. In one more it ended in another electronic state, and was 55% higher. A barrier that rests on an extended curve is rough. Searching 61 defects again, with three times the random moves, found a lower state at 7 of their 183 stable charges (4%).", "definitions": "Q is the mass-weighted distance along the straight line from the higher charge's minimum (x = 0) to the lower's (x = 1). A charge's relaxation energy is its energy at the other's structure above its own minimum. Its phonon energy is from the cell's curvature along Q about that minimum, and its Huang–Rhys factor counts the phonons in its relaxation. A barrier on the curves is the least classical energy at which the two states meet, with the carrier at its band's edge. Tunnelling or a crossing off the line can make a real activation energy far lower, and a repulsive centre's field adds to it. Marcus's is (released − λ)²/4λ, for the mean relaxation energy λ, where the two are within twofold. A capture is inverted if it releases more than the final charge's relaxation energy. Light's energies are vertical ones, between the level and that band's edge. They're given where they lie in the gap and both charges keep the carrier on the defect, and don't show that it glows. A width is at half height, for a Gaussian. It takes one vibration along the line for all those in the cell, and so is narrower than they would give wherever soft and stiff ones both take part. A cross-section is for direct capture by many phonons alone, into one final structure, and is the coefficient over √(3kT/m), with the density-of-states mass. It leaves out capture through excited or hydrogen-like states, other vibrations, Auger capture and light, so a real one can be far larger. The carrier is taken to be in its band, though many oxides trap holes by themselves. A host's atom between the sites, with an empty site beside it, has sometimes just swung aside by about 1 Å, with its bonds whole. A small v is a vacancy.", "notes_with_values_in_HSE06_unless_they_name_another_method": ["Some of these results are doubtful; see the notes after them."], "band_gap_eV": {"HSE06": 5.59, "DD-r²SCAN": 6.65, "HISS": 6.62, "r²SCAN": 4.91}, "level_above_valence_band_eV": {"HSE06": 5.47, "DD-r²SCAN": 6.01, "HISS": 6.09, "r²SCAN": 4.85}, "distance_between_the_minima_u½Å": {"HSE06": 1.98, "DD-r²SCAN": 1.97, "HISS": 1.99, "r²SCAN": 1.95}, "longest_move_of_an_atom_Å": {"HSE06": 0.22, "DD-r²SCAN": 0.22, "HISS": 0.22, "r²SCAN": 0.22}, "part_of_each_relaxation_energy_from_ions_beyond_the_cell_eV": 0.2, "states": [{"charge": 0, "net_spin_μB": 0, "structure_in_HSE06": "One O lies 0.96 Å from a 4-fold site of N, with 3 Al at 1.80 to 1.82 Å. One O lies on a 4-fold site of N, with 3 Al at 1.82 to 1.86 Å. Those two atoms are 2.63 Å apart. Of the host's other atoms, these have drawn together: Al–Al from 3.11 to 2.56 Å.", "relaxation_energy_eV": {"HSE06": 0.96, "DD-r²SCAN": 1.02, "HISS": 1.06, "r²SCAN": 0.94}, "phonon_energy_meV": {"HSE06": 41, "DD-r²SCAN": 43, "HISS": 44, "r²SCAN": 41}, "Huang_Rhys_factor": {"HSE06": 20.0, "DD-r²SCAN": 21.0, "HISS": 21.0, "r²SCAN": 20.0}}, {"charge": -1, "net_spin_μB": 1, "structure_in_HSE06": "One O lies between the sites, with 3 Al at 1.80 to 1.91 Å. One O lies 0.32 Å from a 4-fold site of N, with 3 Al at 1.79 to 1.85 Å. A 4-fold site of N is empty, 1.12 Å from the O and 3.41 Å from the O. Those two atoms are 2.49 Å apart. Of the host's other atoms, these have drawn together: Al–Al from 3.11 to 2.54 Å.", "relaxation_is_a_rough_one_from_an_extended_curve_in": "HSE06 and r²SCAN", "relaxation_energy_eV": {"HSE06": 0.89, "DD-r²SCAN": 0.98, "HISS": 0.99, "r²SCAN": 0.89}, "phonon_energy_meV": {"HSE06": 41, "DD-r²SCAN": 43, "HISS": 43, "r²SCAN": 42}, "Huang_Rhys_factor": {"HSE06": 19.0, "DD-r²SCAN": 20.0, "HISS": 20.0, "r²SCAN": 18.0}}], "electron_capture": {"reaction": "O_N–O_N(0) + e⁻ → O_N–O_N(-1)", "centre": "neutral", "energy_released_eV": {"HSE06": 0.13, "DD-r²SCAN": 0.64, "HISS": 0.52, "r²SCAN": 0.06}, "barrier_on_the_curves_eV": {"DD-r²SCAN": 0.04, "HISS": 0.06}, "Marcus's_barrier_eV": {"HSE06": 0.17, "DD-r²SCAN": 0.03, "HISS": 0.06, "r²SCAN": 0.2}, "absorbed_light_that_frees_the_carrier_eV": {"HSE06": 1.09, "DD-r²SCAN": 1.66, "HISS": 1.58, "r²SCAN": 1.0}, "direct_multiphonon_cross_section_at_300_K_cm²": {"HSE06": 1.4e-17, "DD-r²SCAN": 3.6e-15, "HISS": 1.2e-15, "r²SCAN": 3.9e-18}, "its_range_among_the_hybrids_in_decades": 2.4, "in_HSE06": {"coupling_eV_per_u½Å": 0.051, "coupling_taken_at": "O_N–O_N(-1)", "Sommerfeld_factor_at_300_K": 1.0, "coefficient_at_300_K_cm³_per_s": 2.9e-10, "cross_section_cm²": {"150 K": 1.1e-18, "450 K": 4.9e-17}, "its_activation_energy_near_300_K_eV": 0.09}}, "hole_capture": {"reaction": "O_N–O_N(-1) + h⁺ → O_N–O_N(0)", "centre": "attractive", "energy_released_eV": {"HSE06": 5.47, "DD-r²SCAN": 6.01, "HISS": 6.09, "r²SCAN": 4.85}, "barrier_on_the_curves_eV": {"HSE06": "over 2.5", "DD-r²SCAN": "over 2.5", "HISS": "over 2.5", "r²SCAN": "over 2.5"}, "Marcus's_barrier_eV": {"HSE06": "over 2.5", "DD-r²SCAN": "over 2.5", "HISS": "over 2.5", "r²SCAN": "over 2.5"}, "emitted_light_eV": {"HSE06": 4.51, "DD-r²SCAN": 4.99, "HISS": 5.04, "r²SCAN": 3.9}, "its_width_at_0_K_eV": {"HSE06": 0.54, "DD-r²SCAN": 0.55, "HISS": 0.56, "r²SCAN": 0.53}, "doubts_on_the_cross_section": "In HSE06 the capture releases over three times its relaxation energy, where one vibration gives far too little, and other routes usually take over. An attractive centre often captures much faster through its hydrogen-like states.", "direct_multiphonon_cross_section_at_300_K_cm²": {"HSE06": "under 1e-24", "DD-r²SCAN": "under 1e-24", "HISS": "under 1e-24", "r²SCAN": "under 1e-24"}, "in_HSE06": {"coupling_eV_per_u½Å": 0.0071, "coupling_taken_at": "O_N–O_N(-1)", "Sommerfeld_factor_at_300_K": 16.0}}, "agreement_between_methods": {"the_level_lies": {"in the gap's upper half": "HSE06, DD-r²SCAN, HISS and r²SCAN"}, "the_lower_barrier_on_the_curves_is": {"the electron's": "HSE06, DD-r²SCAN, HISS and r²SCAN"}, "the_electron's_capture_is": {"not inverted": "HSE06, DD-r²SCAN, HISS and r²SCAN"}, "the_hole's_capture_is": {"inverted": "HSE06, DD-r²SCAN, HISS and r²SCAN"}, "range_of_λ_among_the_hybrids_as_percent_of_its_mean": 10}, "atoms_in_HSE06": {"orbital_that_takes_the_carrier": "By Löwdin's projections at x = 0.5 and one k-point, which can make like atoms differ, it has 17% on Al7 (mostly p), 17% on Al4 (mostly p) and 15% on Al2 (mostly p), and 8% on the half of the atoms that is furthest from the defect.", "bonds_and_near_distances_that_change_most_Å_from_0_to_-1": ["Al4–N1 1.879 → 1.983", "Al4–O1 1.822 → 1.909", "Al7–N5 1.912 → 1.984", "Al4–N2 1.882 → 1.932", "Al4–N3 1.899 → 1.945", "N4–Al8 1.889 → 1.851"], "columns": "atom | place at x = 0, in Å from the defect's middle | move to x = 1, in Å | moments at x = 0 and 1, in μB", "nearest_atoms": ["O1 | -1.29 0.17 -0.16 | 0.20 -0.06 -0.06 | 0.00 0.03", "O2 | 1.29 -0.17 0.16 | 0.06 0.01 0.01 | 0.00 0.00", "Al1 | -1.94 -0.21 -1.80 | 0.01 -0.03 0.02 | 0.00 0.02", "Al2 | -1.05 -1.27 0.90 | 0.03 -0.04 -0.01 | 0.00 0.13", "Al3 | 2.67 -1.17 0.81 | 0.02 -0.01 0.01 | 0.00 0.00", "Al4 | -1.95 1.58 0.78 | -0.11 -0.18 0.01 | 0.00 0.15", "Al5 | 1.09 1.57 0.79 | -0.03 -0.01 0.00 | 0.00 0.00", "Al6 | 1.07 -0.27 -1.68 | -0.04 0.00 0.03 | 0.00 0.00", "N1 | -0.42 2.53 0.24 | -0.06 -0.04 0.03 | 0.00 0.00", "Al7 | -3.61 -1.32 0.98 | 0.05 0.14 -0.03 | 0.00 0.15", "N2 | -3.55 2.39 0.21 | -0.02 0.05 -0.01 | 0.00 0.05", "N3 | -2.04 1.50 2.68 | 0.01 0.03 0.06 | 0.00 0.03", "N4 | -5.10 -0.31 0.26 | -0.07 0.00 -0.02 | 0.00 0.04", "N5 | -3.69 -3.08 0.22 | -0.01 0.06 -0.01 | 0.00 0.04", "Al8 | -6.68 -1.18 0.83 | -0.01 -0.01 0.00 | 0.00 0.01"]}, "curves_in_HSE06": {"columns": "x | Q in u½Å | the cell's energy in eV above its own minimum, of O_N–O_N(0) | of O_N–O_N(-1). Brackets mark a point that the curve leaves out, as one charge's electrons are changing their state there or before it, and a dash one that wasn't obtained.", "points": ["-1.75 | -3.45 | 2.607 | –", "-1.30 | -2.56 | 1.408 | –", "-0.86 | -1.70 | 0.608 | –", "-0.43 | -0.84 | 0.145 | (0.963)", "0.00 | 0.00 | 0.000 | (0.657)", "0.25 | 0.49 | 0.049 | 0.400", "0.50 | 0.99 | 0.193 | 0.187", "0.75 | 1.48 | 0.431 | 0.048", "1.00 | 1.98 | 0.761 | 0.000", "1.43 | 2.82 | 1.548 | 0.152", "1.85 | 3.65 | 2.594 | 0.614", "2.26 | 4.47 | 3.934 | 1.417", "2.68 | 5.29 | 5.633 | 2.624"]}, "host_crystal": {"primitive_cell_Å": ["3.1071 0.0000 0.0000", "-1.5536 2.6908 0.0000", "0.0000 0.0000 4.9789"], "supercell_matrix": [[-4, 0, 0], [1, -2, 2], [2, 5, 0]], "nearest_image_Å": 12.4, "means_over_directions_in_r²SCAN": {"optical_permittivity": 4.24, "static_permittivity": 8.23, "mean_longitudinal_optical_phonon_meV": 113}, "masses_of_one_band_and_valley_in_HSE06": {"electron": {"density_of_states": 0.3, "harmonic_mean": 0.3}, "hole": {"density_of_states": 1.6, "harmonic_mean": 0.64}}}, "notes_on_the_results": {"notes_with_values_in_HSE06_unless_they_name_another_method": ["In O_N–O_N(-1), O has left its site.", "O_N–O_N(-1) is never the lowest charge (a negative U), by at least 0.03 eV: 0 and -2 are equal at 5.44 eV from the valence band's edge."]}, "run_times": ["HSE06 relaxation and search for lower electronic states in our DFT code, 3 runs (160 atoms): 20 to 24 s each on one H100.", "HSE06 in our DFT code: both charges' relaxations, the points of both curves, and the searches for lower electronic states (160 atoms): 148 s on one H100.", "HSE06 relaxation of the perfect supercell, and band edges in the primitive cell, in our DFT code (160 atoms): 10 s on one H200.", "HSE06 electron–phonon couplings with the band edges in our DFT code (160 atoms): 93 s on one H100.", "DD-r²SCAN in our DFT code: both charges' relaxations, the points of both curves, and the searches for lower electronic states (160 atoms): 155 s on one H100.", "DD-r²SCAN relaxation of the perfect supercell, and band edges in the primitive cell, in our DFT code (160 atoms): 15 s on one H200.", "HISS in our DFT code: both charges' relaxations, the points of both curves, and the searches for lower electronic states (160 atoms): 211 s on one H100.", "HISS relaxation of the perfect supercell, and band edges in the primitive cell, in our DFT code (160 atoms): 26 s on one H200.", "r²SCAN in our DFT code: both charges' relaxations, the points of both curves, and the searches for lower electronic states (160 atoms): 400 s on 32 vCPUs (Intel Xeon 6975P-C).", "r²SCAN relaxation of the perfect supercell, and band edges in the primitive cell, in our DFT code (160 atoms): 20 s on one H200."]}